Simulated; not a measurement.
{"formula": "MnCuAs", "space_group": "P4/nmm", "property": "altermagnetism and spin splitting", "method": {"name": "r²SCAN", "program": "dft", "known_error": "Its classing of a given order agreed with a second analysis for all 137 antiferromagnets in our tests, so it is as sure as the calculated order and structure."}, "notes": ["In the calculated order, spins are opposed in all of the Mn–Mn pairs at 3.36 Å and in none at 3.80 Å. The real crystal's pattern can be another.", "The remaining notes are on the crystal's structure and ground state.", "r²SCAN can give a metal moments that are too large, or that the real one lacks, and can choose the wrong order.", "r²SCAN's large moments on Mn made several metals' volumes over 5% too large in our tests."], "structure": {"origin_choice": 2, "cell": {"a": 3.804, "c": 6.266}, "sites": [["Mn", "2c", 0.25, 0.25, 0.3395], ["Cu", "2a", 0.75, 0.25, 0], ["As", "2c", 0.25, 0.25, 0.7376]], "relaxed_in": "r²SCAN", "starting_structure": "a calculated one from the Materials Project"}, "values": {"is_altermagnet": false, "largest_spin_moment_within_a_sphere_μB": 3.97}, "measured": ["Measured on CuMnAs (tetragonal Cu2Sb type, P4/nmm): ordered moment 3.6 μB (film, for Mn, 300 K, neutron diffraction)."], "ground_state": {"method": "r²SCAN", "program": "dft", "energy_above_hull_meV_per_atom": 54, "magnetic_order": "antiferromagnetic"}, "notes_on_the_results": {"notes": ["It isn't an altermagnet, since an inversion takes one spin's atoms to the other's, which makes the two spins' bands the same at every k-point. None of the orders that were searched is one."]}}